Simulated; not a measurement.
{"formula": "BaAu2AlSe4", "space_group": "I222", "property": "plasma frequency and Fermi velocity", "method": {"name": "r²SCAN+rVV10", "program": "The DFT code and BoltzTraP2 26.3.1", "known_error": "In our tests on 28 metals, its plasma frequencies missed the measured ones by 13% in the median and were mostly too high, most of all in the magnets Fe and FeSn, at 1.7 and 2.6 times the measured."}, "notes": ["BoltzTraP2 interpolated the bands from 171 irreducible k-points. The sums over the Fermi surface are at 300 K, without spin–orbit coupling. The plasma frequency is Drude's, unscreened. All electrons are taken to have one mean free path λ, which isn't calculated. Correlations that make electrons heavier are left out."], "structure": {"cell": {"a": 6.915, "b": 7.206, "c": 8.251}, "sites": [["Ba", "2a", 0, 0, 0], ["Au", "4j", 0, 0.5, 0.1698], ["Al", "2c", 0, 0, 0.5], ["Se", "8k", 0.2003, 0.1949, 0.6643]], "relaxed_in": "r²SCAN+rVV10", "starting_structure": "a calculated one from the Alexandria database"}, "values": {"plasma_frequency_eV": 2.17, "rms_fermi_velocity_1e5_m_per_s": 3.85, "resistivity_times_mean_free_path_1e-16_ohm_m2": 43.2, "lowest_plasma_frequency_eV": 2.13, "highest_plasma_frequency_eV": 2.22, "resistivity_times_mean_free_path_along_best_axis_1e-16_ohm_m2": 38.1, "resistivity_times_mean_free_path_along_worst_axis_1e-16_ohm_m2": 47.7}, "ground_state": {"method": "r²SCAN+rVV10", "program": "dft", "energy_above_hull_meV_per_atom": 57, "magnetic_order": "none"}, "notes_on_the_results": {"notes": ["The plasma frequency is 2.22 eV along c, 2.17 along a and 2.13 along b, with a root mean square of 2.17. On their own k-mesh, these sums have 0.31 states per eV and atom at the Fermi level.", "The resistivity times λ is 38.1 × 10⁻¹⁶ Ω m² along a, 44.9 along c and 47.7 along b, with a harmonic mean of 43.2."]}, "run_times": {"this_property": ["r²SCAN+rVV10 single point with band energies, 3 runs (8 atoms, 6×6×6 k-mesh): from 14 s (bands at 64 k-points) to 29 s (bands at 320 k-points) on 16 vCPUs (AMD EPYC), summing to 59 s.", "BoltzTraP2, band interpolation and Boltzmann transport, 2 runs (8 atoms, 2 bands): 3 s (64 irreducible k-points) and 3 s (171 irreducible k-points) on 4 vCPUs (AMD EPYC).", "Together these used 16 vCPU-minutes."]}}